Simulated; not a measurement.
{"formula": "HfNbS4", "space_group": "C2/m", "property": "electric field gradients and quadrupole couplings", "method": {"name": "r²SCAN+rVV10", "program": "dft", "known_error": "In our tests on 74 crystals, 83 quadrupole couplings of various elements lay typically 10% from the measured ones, and within 25% four times in five, though small ones can be far off."}, "notes": ["The gradients are for atoms at rest. Vzz is the tensor's principal value of largest size. A coupling is the size of eQVzz/h, for the isotope's tabulated quadrupole moment Q (Stone, IAEA, INDC(NDS)-0833, 2021). A site's number counts its element's sites in the structure's order.", "Spin–orbit coupling is left out, which can move the gradients at and beside Hf. In our tests it moved some heavy elements' by next to nothing, and Bi's in Bi₂Se₃ by over half."], "caution": "Some of these results are doubtful; see the notes after them.", "values": {"sites": {"Hf": {"Vzz_1e21_V_per_m2": -8.91, "asymmetry": 0.43, "isotope": "177Hf", "quadrupole_coupling_size_MHz": 726, "highest_NQR_line_MHz": 153}, "Nb": {"Vzz_1e21_V_per_m2": -5.16, "asymmetry": 0.46, "Vzz_axis": "at 60° to its shortest bond (to S)", "isotope": "93Nb", "quadrupole_coupling_size_MHz": 39.9, "highest_NQR_line_MHz": 6.54}, "S1": {"Vzz_1e21_V_per_m2": 1.11, "asymmetry": 0.81, "isotope": "33S", "quadrupole_coupling_size_MHz": 1.86, "highest_NQR_line_MHz": 1.03}, "S2": {"Vzz_1e21_V_per_m2": 1.01, "asymmetry": 0.18, "isotope": "33S", "quadrupole_coupling_size_MHz": 1.7, "highest_NQR_line_MHz": 0.855}}}, "structure": {"cell": {"a": 13.28, "b": 3.484, "c": 6.078, "beta": 117.53}, "sites": [["Hf", "2a", 0, 0, 0], ["Nb", "2d", 0, 0.5, 0.5], ["S", "4i", 0.1261, 0, 0.4646], ["S", "4i", 0.3733, 0, 0.0456]], "relaxed_in": "r²SCAN+rVV10", "starting_structure": "a calculated one from the Alexandria database"}, "ground_state": {"method": "r²SCAN+rVV10", "program": "dft", "energy_above_hull_meV_per_atom": 65, "magnetic_order": "none"}, "notes_on_the_results": {"notes": ["By Löwdin's projections, Nb's d orbitals hold 3.87 electrons, and dxy + dx²−y² − (dxz + dyz)/2 − dz² is −0.08, with z along the axis of Vzz. These counts move charge from anions to cations, so they compare only between sites with like neighbours, and to about 0.03 electron. A positive imbalance makes Vzz more positive, but uneven p orbitals, which aren't counted, often outweigh it.", "At Hf, S1 and S2, a coarser mesh of k-points may change the gradient by up to a quarter, or by 0.04 × 10²¹ V/m² where it is small.", "Where the asymmetry is near 1, Vzz's sign and axis say little."]}, "run_times": {"this_property": ["r²SCAN+rVV10 single point with electric field gradients, 2 runs (6 atoms): 10 s (1,536 k-points) and 21 s (3,456 k-points) on 16 vCPUs (AMD EPYC).", "r²SCAN+rVV10 single point (6 atoms, 768 k-points): 10 s on 16 vCPUs (AMD EPYC).", "Together these used 11 vCPU-minutes."]}}